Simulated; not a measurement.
{"formula": "Li5H4F", "space_group": "R-3m", "property": "spin–orbit splittings at the band edges", "method": {"name": "r²SCAN with spin–orbit coupling", "program": "dft", "known_error": "In our tests on 11 semiconductors with no atom heavier than tellurium, r²SCAN's split-off energies were typically 5% under the measured ones (in Carrier and Wei, arXiv:cond-mat/0403409), while its gaps are usually too narrow, and its spin splittings have had only one test against measurement (Sakano et al., arXiv:1205.3005)."}, "notes": ["The bands, and so the gap, were made self-consistent with spin–orbit coupling, with no atom moved.", "The crystal has an inversion, which with time reversal keeps every level twofold, so no band's spins are split.", "Coordinates of k are in the reciprocal axes of the conventional cell.", "The remaining notes are on the crystal's structure and ground state.", "The gap in r²SCAN is typically 20 to 30% too narrow, by our tests."], "values": {"r²SCAN_gap_without_the_coupling_eV": 4.31, "r²SCAN_gap_with_the_coupling_eV": 4.31, "valence_top_at": "zone-boundary point k = (0.5, 0, 0.5)", "conduction_bottom_at": "zone-boundary point k = (0.5, 0, 0.5)", "valence_spin_splitting_meV": 0, "valence_spin_splitting_coefficient_α_eV_Å": 0, "conduction_spin_splitting_meV": 0, "conduction_spin_splitting_coefficient_α_eV_Å": 0}, "structure": {"cell": {"a": 2.828, "c": 34.766}, "sites": [["Li", "3a", 0, 0, 0], ["Li", "6c", 0, 0, 0.1997], ["Li", "6c", 0, 0, 0.3998], ["H", "6c", 0, 0, 0.0997], ["H", "6c", 0, 0, 0.3001], ["F", "3b", 0, 0, 0.5]], "relaxed_in": "r²SCAN", "starting_structure": "a calculated one from the Alexandria database"}, "ground_state": {"method": "r²SCAN", "program": "dft", "energy_above_hull_meV_per_atom": 7, "magnetic_order": "none"}, "notes_on_the_results": {"notes": ["Without the coupling, neither edge is a threefold level that lies clear of the other bands, so no split-off energy is given."]}, "run_times": {"this_property": ["r²SCAN+SOC single point with band energies (10 atoms, 128 k-points, with a search for the band edges over many further k-points): 5 s on 16 vCPUs (Intel Xeon)."]}}